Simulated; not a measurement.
{"formula": "La5IrIn2", "space_group": "Pbam", "property": "Bader charges", "method": {"name": "r²SCAN, with Bader's analysis of the density", "program": "our DFT code", "known_error": "In our tests on over 100 crystals, our DFT code's and VASP's mean charges of an element differed by 0.01 e in the median, and by about 0.3 e at most, in perchlorates, where our DFT code's match a calculation with all the electrons."}, "notes": ["Sites are numbered by element in the order of the structure's list, and are given only where an element's atoms differ by 0.05 e or more.", "A Bader charge is not an oxidation state: in a salt it's usually smaller, and in an alloy it also counts how the atoms share the space.", "Our own script averages the atoms' charges, and gives any maximum of the density on a bond between two like atoms of a non-metal or metalloid to those atoms.", "Electrons between the atoms, as in an electride, count as an atom's unless the density has a maximum there.", "The values leave out spin–orbit coupling."], "structure": {"cell": {"a": 8.291, "b": 12.696, "c": 4.922}, "sites": [["La", "2a", 0, 0, 0], ["La", "4g", 0.1343, 0.3016, 0], ["La", "4h", 0.1843, 0.5703, 0.5], ["Ir", "2c", 0, 0.5, 0], ["In", "4h", 0.0766, 0.8319, 0.5]], "relaxed_in": "r²SCAN", "starting_structure": "a calculated one from the Alexandria database"}, "values": {"mean_charges_e": {"La": 1.15, "Ir": -2.26, "In": -1.75}, "charges_of_unlike_sites_e": {"La1": 0.98, "La2": 1.22, "La3": 1.17}, "mean_basin_volumes_Å3": {"La": 27.6, "Ir": 37.3, "In": 41.9}}, "ground_state": {"method": "r²SCAN", "program": "our DFT code", "energy_above_hull_meV_per_atom": 2, "magnetic_order": "none"}, "run_times": {"this_property": ["Our DFT code, r²SCAN single point with Bader charges (16 atoms, 180 k-points): 22 s on 16 vCPUs (AMD EPYC)."]}}